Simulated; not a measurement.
{"material": "amorphous SiO₂/largely crystalline HfO₂ with an oxide layer of 75% Dy and 25% Ca", "family": "dipole layers between amorphous silica and largely crystalline hafnia", "design": {"dopant": "Ca", "codopant": "Dy", "share": 75}, "added_cations_1e14_per_cm2": {"Ca": 1.81, "Dy": 5.44}, "method": "Learned potentials made this structure. NEP89 quenched the two films, and PET-MAD relaxed them, and then, with every mass set to 25 u, melted the middle of the stack at 5000 K, held it at 3200 K for 4.5 ps, cooled it to 1400 K in 9 ps and then to 100 K, and relaxed it. r²SCAN in our DFT code at 500 eV (PAW, Γ point, dipole correction) then relaxed it for up to 12 steps, towards 0.12 eV/Å. Atoms tagged 0 stayed where the potentials put them, and those tagged 2 moved as one body. The undoped stacks' and crystalline oxides' values were calculated beforehand in our DFT code, with the same PAW files. A threshold shift is the vacuum step of a blank, which is the same stack with a layer of HfO₂, less this stack's. The learned potential is poor for open 4f shells, so it melted Y in place of Dy, and only the DFT relaxation tells the two apart. There Dy is trivalent, with its 4f electrons held in the core, so their levels are left out of the gap.", "check_against_measurements": "This method missed its check: for six elements, differences between mean shifts were 0.32 V off, where 0.25 was allowed and predicting no change gives 0.44. That supports a large change's direction, and not its size. The other quantities are unchecked. No measured shift was compared for Ca. Measured with Dy alone, in other stacks: about −0.25 V from a 1 nm cap, of which an unknown share reached the interface (Van Elshocht et al., Journal of Vacuum Science and Technology B 27, 209, 2009).", "limits": "There is no silicon channel, gate metal or fixed charge, and the layer was put at the interface by hand. The potentials have no explicit long-range electrostatics. PET-MAD's energies favour large dipoles more than r²SCAN's do, so it probably exaggerates differences between layers. The slab's free faces can set its gap. The melt's height is fixed by an assumed volume for each oxide, which the added thickness mostly repeats.", "note": "This is one small glass. Its step scatters from glass to glass by 0.6 to 1.2 V, depending on the layer, so only the mean of many is a prediction. A state's shares are as our DFT code divides it among the atoms, and another division would give other shares.", "caution": "Some of these results are doubtful; see the notes after them.", "zero_of_the_shifts": "The blank only adds HfO₂ to HfO₂, which should shift nothing, yet its vacuum step lies 0.26 ± 0.05 V from that of the stack with no layer, for an unknown cause. So the zero of these shifts is unsure by about that much, and those from the blank were mostly more negative than the measured ones.", "threshold_shift_of_all_cells_V": {"mean": -0.595, "standard_error": 0.078, "cells": 128, "mean_from_the_stack_with_no_layer": -0.33}, "r2SCAN": {"vacuum_step_hafnia_less_silica_eV": -1.119, "slab_gap_eV": 4.186, "highest_filled_state_shares": {"Si": 0.01, "O": 0.95, "Hf": 0.02, "Dy": 0.01, "Ca": 0.01}, "lowest_empty_state_shares": {"Si": 0.0, "O": 0.4, "Hf": 0.6, "Dy": 0.0, "Ca": 0.0}, "threshold_shift_V": -0.486, "largest_force_left_eV_per_angstrom": 0.072, "dopants": {"Ca": {"effective_coordination_number": 4.45, "oxygen_bond_angstrom": 2.344, "share_of_its_oxygens_on_Si": 0.6, "share_of_its_oxygens_on_Hf": 0.5}, "Dy": {"effective_coordination_number": 4.92, "oxygen_bond_angstrom": 2.234, "share_of_its_oxygens_on_Si": 0.43, "share_of_its_oxygens_on_Hf": 0.61}}, "Si_O_Si_bridges": 40, "oxygens_on_one_Si": 16, "O_O_bonds": 0}, "structure_from_the_learned_potentials": {"cell_angstrom": [10.5, 10.5, 29.0], "elements": "Si Si O O Si O O Si O Si Si Si O O O O Si Si O O O O Si O O O O O Si O Si O O O O O Si O Si O Si O O O O O O O O O Si O Si Si Si Si O Si O O O O O Si Si O O O O O O Si O Hf O Hf O O O O O O O O O Hf O Hf Hf O O O O O O Hf Hf O Hf Hf O O O O O O Hf Hf O Hf Hf Hf O O Hf O Hf O O Hf O Hf O O Hf Hf O Hf O O O O O O Hf O O O O Hf O Hf O O Dy Dy O O O Ca O O Dy O Dy Dy O O Dy O O Ca O", "tags": "0110000100011010001011010101101001010110101110000001011100011110110101012221211111212112122112121111211222211121222122222222121122211122112211111111111111111111111", "positions_angstrom": [[4.136, 7.156, 6.248], [8.531, 9.764, 13.559], [7.888, 2.486, 11.06], [8.192, 3.64, 8.566], [0.783, 10.255, 5.9], [3.46, 0.611, 8.932], [5.888, 6.121, 8.466], [3.42, 3.576, 14.615], [10.328, 5.417, 7.844], [1.398, 2.364, 6.393], [1.23, 7.497, 5.819], [6.548, 7.353, 13.419], [9.829, 9.135, 12.917], [1.045, 3.868, 5.969], [2.438, 2.858, 9.764], [9.166, 0.664, 8.765], [3.33, 0.616, 7.324], [4.938, 7.411, 8.863], [4.991, 7.599, 13.174], [4.761, 0.127, 6.785], [3.74, 3.103, 13.062], [9.65, 2.04, 18.12], [5.347, 4.935, 7.444], [3.029, 0.937, 11.524], [4.253, 4.158, 8.353], [7.249, 8.746, 13.834], [7.31, 9.97, 7.001], [1.506, 6.543, 9.734], [8.659, 5.583, 12.351], [4.71, 5.647, 6.128], [8.691, 3.507, 10.107], [0.608, 2.029, 7.774], [0.932, 1.259, 5.264], [1.005, 0.603, 9.954], [3.703, 7.352, 7.806], [3.424, 5.092, 10.75], [5.804, 9.42, 7.069], [4.773, 2.752, 10.765], [7.545, 6.518, 16.097], [8.168, 1.87, 6.619], [10.448, 1.544, 9.148], [9.794, 10.191, 6.496], [9.39, 2.148, 13.479], [4.987, 0.662, 12.876], [2.771, 2.312, 15.336], [0.265, 6.257, 5.375], [1.03, 7.616, 7.448], [5.348, 8.243, 6.001], [2.071, 10.156, 6.918], [5.714, 8.797, 8.573], [7.937, 3.423, 6.992], [10.168, 2.849, 10.032], [8.584, 0.428, 7.243], [2.485, 1.262, 10.041], [3.792, 3.76, 9.89], [2.838, 6.603, 10.686], [6.418, 3.913, 6.816], [10.377, 4.962, 6.282], [2.784, 7.264, 5.391], [4.191, 7.477, 10.287], [10.127, 6.227, 12.632], [8.715, 4.92, 10.868], [8.439, 4.68, 13.662], [0.256, 6.779, 8.613], [4.3, 1.922, 12.147], [7.445, 6.683, 12.234], [2.973, 2.084, 6.695], [9.703, 7.564, 9.49], [0.846, 8.879, 5.048], [8.583, 0.028, 14.976], [8.918, 4.305, 6.037], [8.04, 1.937, 12.587], [3.493, 0.348, 23.888], [10.113, 7.346, 22.424], [5.979, 2.097, 22.124], [8.967, 5.591, 19.828], [5.977, 5.596, 22.131], [4.415, 9.01, 18.306], [6.868, 9.464, 19.092], [9.998, 3.79, 20.275], [4.924, 3.92, 15.268], [6.603, 6.296, 14.687], [0.728, 9.094, 22.132], [9.075, 6.746, 15.748], [0.725, 5.597, 22.137], [8.634, 8.909, 19.817], [7.61, 2.448, 15.9], [2.2, 2.097, 23.516], [5.51, 0.378, 18.37], [8.741, 3.845, 23.893], [8.702, 2.102, 21.928], [1.868, 9.363, 17.938], [4.457, 0.34, 20.203], [3.455, 2.104, 21.932], [6.94, 1.724, 18.813], [10.112, 3.846, 22.421], [3.11, 2.138, 19.753], [10.417, 3.659, 15.854], [9.541, 1.816, 15.501], [8.553, 2.287, 19.779], [5.978, 9.095, 22.129], [7.551, 7.048, 19.586], [2.255, 4.083, 19.403], [3.453, 9.094, 21.935], [3.491, 3.846, 23.89], [8.699, 5.595, 21.936], [2.199, 5.595, 23.521], [3.052, 9.128, 19.775], [7.605, 4.132, 19.496], [5.84, 7.603, 18.65], [2.199, 9.095, 23.519], [0.46, 0.346, 18.424], [8.742, 0.349, 23.883], [8.74, 7.346, 23.894], [7.448, 9.095, 23.517], [1.874, 0.283, 20.073], [10.116, 0.347, 22.416], [6.3, 3.845, 23.942], [3.45, 5.595, 21.934], [7.45, 2.097, 23.513], [3.49, 7.345, 23.889], [4.866, 0.347, 22.418], [6.302, 0.348, 23.942], [1.05, 3.845, 23.948], [3.503, 5.582, 19.828], [7.448, 5.595, 23.519], [5.01, 0.296, 16.467], [6.89, 3.965, 14.843], [1.053, 0.347, 23.942], [1.05, 7.348, 23.952], [6.3, 7.347, 23.945], [9.544, 0.338, 20.154], [4.413, 2.146, 18.278], [7.832, 0.321, 12.501], [4.862, 3.846, 22.417], [8.702, 9.092, 21.934], [4.655, 3.87, 20.294], [9.814, 9.002, 18.204], [0.728, 2.098, 22.129], [4.863, 7.344, 22.418], [3.022, 9.249, 14.564], [0.739, 7.51, 17.923], [4.597, 7.405, 20.361], [1.838, 1.842, 18.169], [3.743, 9.292, 12.646], [0.129, 7.931, 11.418], [2.303, 7.52, 11.923], [7.24, 5.012, 16.691], [9.969, 7.389, 20.353], [6.32, 0.646, 14.783], [0.45, 0.608, 16.328], [1.433, 6.871, 16.227], [0.629, 3.679, 17.943], [6.741, 2.569, 13.363], [2.747, 0.331, 16.092], [0.195, 5.541, 14.838], [6.715, 7.651, 16.865], [10.235, 5.732, 18.273], [5.914, 3.776, 18.2], [2.176, 7.188, 19.357], [4.814, 5.795, 18.289], [3.458, 6.991, 15.137], [2.529, 4.943, 14.58]]}, "structure_after_r2SCAN": {"cell_angstrom": [10.5, 10.5, 29.0], "elements": "Si Si O O Si O O Si O Si Si Si O O O O Si Si O O O O Si O O O O O Si O Si O O O O O Si O Si O Si O O O O O O O O O Si O Si Si Si Si O Si O O O O O Si Si O O O O O O Si O Hf O Hf O O O O O O O O O Hf O Hf Hf O O O O O O Hf Hf O Hf Hf O O O O O O Hf Hf O Hf Hf Hf O O Hf O Hf O O Hf O Hf O O Hf Hf O Hf O O O O O O Hf O O O O Hf O Hf O O Dy Dy O O O Ca O O Dy O Dy Dy O O Dy O O Ca O", "tags": "0110000100011010001011010101101001010110101110000001011100011110110101012221211111212112122112121111211222211121222122222222121122211122112211111111111111111111111", "positions_angstrom": [[4.136, 7.156, 6.248], [8.476, 9.819, 13.519], [7.837, 2.501, 11.002], [8.192, 3.64, 8.566], [0.783, 10.255, 5.9], [3.46, 0.611, 8.932], [5.888, 6.121, 8.466], [3.319, 3.617, 14.552], [10.328, 5.417, 7.844], [1.398, 2.364, 6.393], [1.23, 7.497, 5.819], [6.49, 7.399, 13.325], [9.792, 9.23, 12.867], [1.045, 3.868, 5.969], [2.431, 2.878, 9.745], [9.166, 0.664, 8.765], [3.33, 0.616, 7.324], [4.938, 7.411, 8.863], [4.939, 7.684, 13.104], [4.761, 0.127, 6.785], [3.696, 3.163, 13.005], [9.45, 2.129, 17.975], [5.347, 4.935, 7.444], [3.011, 0.979, 11.514], [4.253, 4.158, 8.353], [7.236, 8.754, 13.772], [7.31, 9.97, 7.001], [1.506, 6.532, 9.718], [8.583, 5.636, 12.285], [4.71, 5.647, 6.128], [8.687, 3.516, 10.097], [0.608, 2.029, 7.774], [0.932, 1.259, 5.264], [1.01, 0.609, 9.938], [3.703, 7.352, 7.806], [3.425, 5.11, 10.746], [5.804, 9.42, 7.069], [4.772, 2.768, 10.747], [7.422, 6.572, 16.0], [8.168, 1.87, 6.619], [10.443, 1.548, 9.149], [9.794, 10.191, 6.496], [9.278, 2.214, 13.433], [4.932, 0.684, 12.877], [2.653, 2.334, 15.22], [0.265, 6.257, 5.375], [1.03, 7.616, 7.448], [5.348, 8.243, 6.001], [2.071, 10.156, 6.918], [5.714, 8.797, 8.573], [7.937, 3.423, 6.992], [10.16, 2.847, 10.043], [8.584, 0.428, 7.243], [2.483, 1.286, 10.027], [3.786, 3.776, 9.887], [2.826, 6.616, 10.678], [6.418, 3.913, 6.816], [10.377, 4.962, 6.282], [2.784, 7.264, 5.391], [4.172, 7.494, 10.275], [10.032, 6.314, 12.589], [8.699, 4.94, 10.827], [8.348, 4.728, 13.586], [0.256, 6.779, 8.613], [4.289, 1.962, 12.138], [7.355, 6.715, 12.123], [2.973, 2.084, 6.695], [9.706, 7.579, 9.481], [0.846, 8.879, 5.048], [8.506, 0.087, 14.933], [8.918, 4.305, 6.037], [7.944, 1.979, 12.537], [3.279, 0.469, 23.757], [9.899, 7.466, 22.294], [5.765, 2.217, 21.994], [8.737, 5.714, 19.704], [5.763, 5.716, 22.001], [4.223, 9.129, 18.162], [6.688, 9.569, 18.932], [9.797, 3.906, 20.124], [4.809, 3.968, 15.233], [6.52, 6.321, 14.573], [0.514, 9.215, 22.001], [8.956, 6.825, 15.679], [0.511, 5.717, 22.007], [8.444, 9.029, 19.688], [7.487, 2.509, 15.8], [1.986, 2.217, 23.386], [5.336, 0.495, 18.267], [8.527, 3.965, 23.762], [8.488, 2.222, 21.798], [1.69, 9.458, 17.839], [4.275, 0.447, 20.087], [3.241, 2.224, 21.802], [6.748, 1.849, 18.692], [9.898, 3.966, 22.29], [2.93, 2.265, 19.636], [10.309, 3.742, 15.788], [9.439, 1.903, 15.465], [8.359, 2.397, 19.648], [5.764, 9.216, 21.998], [7.338, 7.172, 19.47], [2.065, 4.21, 19.318], [3.239, 9.214, 21.805], [3.277, 3.966, 23.76], [8.485, 5.716, 21.805], [1.985, 5.715, 23.39], [2.871, 9.23, 19.653], [7.395, 4.238, 19.391], [5.646, 7.722, 18.506], [1.985, 9.215, 23.389], [0.295, 0.453, 18.327], [8.528, 0.469, 23.752], [8.526, 7.466, 23.764], [7.234, 9.215, 23.386], [1.69, 0.38, 19.966], [9.902, 0.467, 22.285], [6.086, 3.965, 23.811], [3.236, 5.716, 21.804], [7.236, 2.217, 23.382], [3.276, 7.466, 23.758], [4.652, 0.467, 22.287], [6.088, 0.468, 23.811], [0.836, 3.965, 23.817], [3.313, 5.704, 19.7], [7.234, 5.715, 23.388], [4.881, 0.402, 16.363], [6.772, 4.019, 14.753], [0.839, 0.467, 23.812], [0.836, 7.468, 23.821], [6.086, 7.467, 23.814], [9.35, 0.457, 20.039], [4.21, 2.245, 18.151], [7.741, 0.362, 12.469], [4.648, 3.966, 22.286], [8.488, 9.212, 21.803], [4.471, 3.99, 20.154], [9.632, 9.118, 18.089], [0.514, 2.218, 21.998], [4.649, 7.464, 22.288], [2.939, 9.265, 14.536], [0.548, 7.615, 17.815], [4.408, 7.527, 20.222], [1.628, 1.986, 18.1], [3.666, 9.346, 12.626], [0.115, 7.994, 11.398], [2.271, 7.547, 11.9], [7.123, 5.074, 16.604], [9.758, 7.506, 20.227], [6.257, 0.694, 14.749], [0.345, 0.686, 16.244], [1.313, 6.92, 16.166], [0.406, 3.809, 17.914], [6.62, 2.631, 13.26], [2.625, 0.365, 16.016], [0.094, 5.611, 14.776], [6.543, 7.695, 16.732], [10.018, 5.864, 18.167], [5.705, 3.887, 18.079], [1.978, 7.29, 19.251], [4.606, 5.915, 18.137], [3.362, 7.012, 15.108], [2.427, 4.984, 14.515]]}, "notes_on_the_results": {"known_limit": "Where our DFT code holds a lanthanide's 4f shell in the core, it uses pslibrary's PAW files with an added f projector. That projector was set by agreement with VASP, so a repeat in VASP isn't wholly independent. "}, "run_times": ["melt and quench of 2 cells with the learned potential PET-MAD, 64 runs (163 atoms): 2,611 to 8,496 s each on 4 vCPUs (AMD EPYC, Intel Xeon).", "r²SCAN relaxation in our DFT code, 128 runs (163 atoms): 133 to 1,072 s each on 16 vCPUs (AMD EPYC, Intel Xeon).", "HSE06 single point in our DFT code, 4 runs (163 atoms): 507 to 1,267 s each on 16 vCPUs (AMD EPYC, Intel Xeon)."]}